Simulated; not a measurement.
{"material": "amorphous Ta₈₀Nb₁₁Ba₉ oxide", "family": "optical oxide films and glasses", "design": {"base": "Ta", "second": "Ba", "second_percent": 9, "third": "Nb", "third_percent": 11, "fourth": null, "fourth_percent": 0}, "nominal_atomic_percent": {"Ba": 2.67, "Nb": 3.27, "O": 70.28, "Ta": 23.77}, "method": "One cell of this glass, which learned potentials quenched from the melt and DFT then relaxed. One cell's values scatter about the glass's. Springs kept the hot anions from pairing. So fast a quench leaves more disorder than a real glass has, and the composition may really crystallise or unmix. VASP then calculated the cells in r²SCAN+rVV10 at one k-point, without spin. A cell counts as relaxed if no force is over 0.15 eV/Å. A learned potential proposes how the ions follow a strain or a field, and directions in which it slides are pinned. That can leave one cell's modulus a fifth too high. The moduli are Voigt's averages, an upper bound. Neighbours are counted within 1.32 times the cation's usual distance to its three nearest anions, and their means are over the cations. The mean bond length averages each kind of bond's median. The formation energy is from the elements' crystals and molecules, whose runs had their own cutoff and k-meshes, with no correction. The electrons' responses are plain r²SCAN's. The spectrum is of independent electrons on a finer mesh, with the empty bands raised by HSE06's shift. Tauc's line is fitted where α is 30,000 to 200,000 per cm, and no gap is given where it ends well below the cells' lowest transitions. The index is at 633 nm, from ε∞ in a finite field, with that spectrum's dispersion.", "check_against_measurements": {"summary": "Against measurements on dense films and bulk glasses of oxides and oxynitrides, this method's mean error, and its root-mean-square error in a change, were: density 1% low and 5% (45 cases); Young's modulus 18% low and 21% (29 cases); index 1% high and 3% (34 cases); dielectric constant κ 3% low and 37% (76 cases); Tauc gap 13% low and 23% (31 cases, and 1 with no value). Over amorphous materials of all sorts, they were 1% high and 2% for 50 bond lengths, and 1% high and 13% for 53 coordination numbers. No formation energy or thermal conductivity was compared.", "properties": {"density": {"bar": "met", "least_change_taken_as_resolved": "12%"}, "Young's modulus": {"bar": "missed, with an error in a change of 21% (23% among films), against a bar of 11% and 64% for predicting no change", "least_change_taken_as_resolved": "26%"}, "refractive index": {"bar": "missed, with an error in a change of 4.1% among films, against a bar of 3.5% and 19% for predicting no change", "least_change_taken_as_resolved": "7%"}, "dielectric constant κ": {"bar": "missed, with an error in a change of 37% (45% among films), against a bar of 15% and 90% for predicting no change", "least_change_taken_as_resolved": "57%"}, "Tauc gap": {"bar": "missed, with an error in a change of 23%, against a bar of 9% and 39% for predicting no change", "least_change_taken_as_resolved": "26%"}, "mean bond length": {"bar": "missed, with an error in a change of 2.7% among films, against a bar of 2% and 22% for predicting no change", "least_change_taken_as_resolved": "4%"}, "mean coordination number": {"bar": "missed, with an error in a change of 13% (15% among films), against a bar of 10% and 69% for predicting no change", "least_change_taken_as_resolved": "17%"}}}, "atoms_in_the_cell": {"Ba": 3, "Nb": 3, "O": 68, "Ta": 23}, "density_g_per_cm3": 7.219, "youngs_modulus_gpa": 88.995, "mean_coordination": 6.103, "mean_bond_length_angstrom": 2.092, "formation_energy_ev_per_atom": -3.067, "bulk_modulus_gpa": 64.385, "shear_modulus_gpa": 35.048, "failures": [], "structure_from_the_learned_potential": {"cubic_cell_side_angstrom": 11.156, "positions_angstrom": {"Ba": [[9.433, 11.076, 5.414], [7.159, 10.563, 1.665], [3.219, 1.439, 6.866]], "Nb": [[2.131, 0.815, 0.051], [0.304, 4.057, 11.117], [9.784, 2.718, 8.438]], "O": [[6.021, 5.468, 5.875], [2.804, 9.031, 3.536], [7.039, 10.44, 4.799], [5.182, 0.837, 2.402], [0.859, 2.313, 11.0], [1.028, 1.802, 5.372], [9.509, 10.503, 2.562], [2.941, 1.346, 3.261], [2.989, 10.645, 1.224], [5.649, 3.166, 0.924], [2.49, 0.534, 9.417], [7.874, 3.257, 4.408], [7.71, 4.698, 2.407], [10.149, 4.617, 3.912], [7.4, 7.847, 10.647], [5.81, 6.307, 3.211], [5.139, 9.164, 2.627], [1.573, 8.227, 5.793], [4.258, 10.822, 4.862], [9.32, 7.382, 8.696], [8.069, 6.273, 4.534], [3.596, 6.88, 7.483], [5.791, 0.337, 7.181], [1.599, 10.511, 7.061], [8.932, 4.538, 8.207], [8.903, 2.635, 10.138], [8.482, 1.247, 7.813], [3.367, 4.403, 2.019], [4.16, 9.531, 7.37], [1.423, 4.681, 5.334], [1.059, 6.148, 8.2], [9.053, 10.411, 11.068], [10.136, 9.865, 8.513], [10.609, 5.886, 10.64], [1.908, 7.259, 0.072], [0.835, 6.713, 3.759], [10.26, 6.082, 6.285], [2.944, 6.812, 2.317], [3.084, 3.893, 7.708], [6.651, 8.459, 6.719], [9.91, 6.728, 2.317], [0.488, 8.772, 2.028], [6.391, 2.597, 9.034], [4.174, 5.849, 9.906], [4.959, 6.76, 0.751], [6.702, 0.84, 10.619], [4.792, 8.125, 5.2], [6.141, 6.563, 8.525], [0.597, 0.59, 1.723], [7.442, 10.038, 8.96], [10.256, 2.054, 3.711], [10.096, 3.047, 6.53], [11.135, 3.982, 9.12], [3.323, 2.079, 0.666], [1.105, 5.302, 1.431], [0.751, 10.666, 4.167], [10.164, 3.732, 1.282], [0.563, 10.694, 10.687], [2.176, 4.665, 10.406], [1.292, 3.33, 3.279], [10.266, 8.405, 11.124], [11.131, 1.314, 8.394], [7.013, 4.81, 10.649], [1.639, 8.886, 8.959], [10.227, 8.444, 4.592], [5.246, 3.537, 3.723], [3.501, 5.952, 4.489], [7.99, 2.118, 1.48]], "Ta": [[6.731, 4.751, 4.106], [1.044, 1.358, 3.443], [3.117, 5.941, 0.525], [10.257, 5.856, 8.179], [8.816, 8.97, 9.735], [8.902, 3.247, 2.655], [0.968, 8.766, 4.069], [0.657, 10.689, 8.739], [2.515, 8.727, 7.353], [6.916, 0.725, 8.647], [5.507, 6.968, 6.803], [10.577, 10.175, 1.137], [9.848, 6.556, 4.359], [7.088, 2.771, 10.827], [2.089, 5.239, 3.498], [0.019, 7.006, 0.958], [3.899, 10.616, 2.906], [4.417, 2.693, 2.192], [2.731, 5.373, 8.595], [0.032, 3.477, 5.095], [5.66, 9.977, 5.872], [6.156, 6.414, 10.433], [4.415, 7.441, 3.4]]}}, "structure_relaxed_by_dft": {"cubic_cell_side_angstrom": 11.097, "positions_angstrom": {"Ba": [[9.425, 10.988, 5.459], [7.142, 10.498, 1.646], [3.262, 1.51, 6.703]], "Nb": [[2.156, 0.815, 0.035], [0.267, 4.015, 11.02], [9.702, 2.684, 8.363]], "O": [[5.963, 5.446, 5.915], [2.796, 8.988, 3.503], [7.045, 10.464, 4.726], [5.171, 0.856, 2.402], [0.843, 2.279, 10.919], [1.002, 1.796, 5.377], [9.481, 10.467, 2.544], [2.905, 1.32, 3.252], [3.022, 10.585, 1.179], [5.634, 3.209, 0.967], [2.519, 0.538, 9.334], [7.802, 3.199, 4.418], [7.641, 4.66, 2.434], [10.077, 4.584, 3.895], [7.366, 7.866, 10.652], [5.791, 6.198, 3.159], [5.131, 9.131, 2.581], [1.573, 8.147, 5.761], [4.241, 10.749, 4.849], [9.24, 7.353, 8.63], [7.986, 6.228, 4.556], [3.553, 6.744, 7.397], [5.703, 0.311, 7.141], [1.747, 10.433, 7.009], [8.853, 4.499, 8.166], [8.877, 2.665, 10.106], [8.413, 1.205, 7.802], [3.338, 4.408, 2.004], [4.322, 9.181, 7.342], [1.435, 4.662, 5.353], [1.05, 6.129, 8.17], [9.039, 10.424, 10.965], [10.115, 9.82, 8.431], [10.497, 5.835, 10.551], [1.825, 7.224, 0.05], [0.787, 6.661, 3.754], [10.207, 6.001, 6.251], [2.849, 6.796, 2.311], [3.07, 3.819, 7.697], [6.745, 8.422, 6.59], [9.789, 6.705, 2.317], [0.482, 8.702, 2.009], [6.343, 2.622, 8.984], [4.142, 5.82, 9.889], [4.864, 6.83, 0.807], [6.622, 0.865, 10.583], [4.86, 8.077, 5.069], [6.075, 6.69, 8.533], [0.638, 0.573, 1.697], [7.362, 9.988, 8.911], [10.206, 2.042, 3.699], [9.954, 2.985, 6.467], [11.086, 3.951, 9.01], [3.333, 2.094, 0.646], [1.053, 5.267, 1.419], [0.752, 10.599, 4.161], [10.104, 3.7, 1.287], [0.601, 10.623, 10.596], [2.136, 4.62, 10.369], [1.299, 3.32, 3.296], [10.173, 8.37, 11.065], [11.093, 1.296, 8.297], [6.97, 4.84, 10.609], [1.672, 8.815, 8.91], [10.161, 8.412, 4.588], [5.153, 3.496, 3.789], [3.509, 5.939, 4.442], [7.933, 2.102, 1.462]], "Ta": [[6.657, 4.703, 4.171], [0.995, 1.337, 3.444], [3.05, 5.921, 0.535], [10.192, 5.815, 8.167], [8.778, 8.958, 9.652], [8.835, 3.235, 2.655], [0.966, 8.681, 4.037], [0.724, 10.643, 8.657], [2.547, 8.614, 7.308], [6.815, 0.735, 8.619], [5.477, 7.018, 6.777], [10.537, 10.136, 1.106], [9.761, 6.524, 4.348], [7.058, 2.8, 10.788], [2.084, 5.212, 3.495], [11.066, 6.956, 0.952], [3.878, 10.567, 2.898], [4.396, 2.678, 2.205], [2.715, 5.317, 8.556], [0.026, 3.481, 5.099], [5.699, 9.913, 5.804], [6.104, 6.452, 10.428], [4.434, 7.386, 3.272]]}}, "run_times": ["melt and quench on the learned potential PET-MAD-S 1.6 (with VASP's single points, to correct its pressure), 6 runs (97 to 104 atoms): 6,712 to 7,752 s each on 4 vCPUs (AMD EPYC).", "r²SCAN+rVV10 relaxation in VASP, 6 runs (97 to 104 atoms): 1,043 to 2,399 s each on 16 vCPUs (AMD EPYC, Intel Xeon).", "r²SCAN response to a field in VASP, 4 runs (97 to 104 atoms): 2,099 to 3,284 s each on 16 vCPUs (AMD EPYC).", "r²SCAN response to a field in VASP (again, by damped steps, as the Born charges had missed their sum rule) (97 atoms): 3,897 s on 16 vCPUs (AMD EPYC).", "r²SCAN+rVV10 force constants in VASP, 4 runs (97 to 104 atoms): 842 to 926 s each on 16 vCPUs (AMD EPYC, Intel Xeon).", "r²SCAN+rVV10 elastic constants in VASP, 6 runs (97 to 104 atoms): 1,165 to 2,050 s each on 16 vCPUs (AMD EPYC, Intel Xeon).", "HSE06 levels in VASP, 4 runs (97 to 104 atoms): 397 to 438 s each on 16 vCPUs (AMD EPYC).", "r²SCAN optical spectrum in VASP, 4 runs (97 to 104 atoms): 789 to 1,595 s each on 16 vCPUs (AMD EPYC, Intel Xeon)."]}